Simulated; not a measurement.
{"formula": "K4B10O15(OH)4", "space_group": "C2/c", "property": "point defect", "of": {"defect": "interstitial K"}, "method": {"name": "HSE06 supercell at one k-point, with the atoms held where r²SCAN left them after a search in PBEsol, and corrected for its size", "program": "VASP 6.6.1, with our DFT code for the band gap and the permittivities, and pydefect 0.10.1 for the correction"}, "notes": ["Charges from +1 to −1 were calculated, in a supercell of 148 atoms whose images lie 9.6 Å apart. There, at one mean-value k-point, away from Γ, VASP relaxed nine defect structures with PBEsol, and then, with r²SCAN, the best at each charge that the defect held. A relaxation stops, often at its first step in the second functional, once it is predicted to gain under 4 meV more in the first or 8 meV in the second, and that gain is counted. One that runs out of steps may have up to 50 meV left. The size correction (after Kumagai and Oba) uses a static permittivity of 4.8 to 5.6 by axis.", "Only its likeliest places were calculated, so a lower one may have been missed. Only the nearest neighbours are listed, so longer bonds may be left out.", "The remaining notes are on the crystal's structure and ground state.", "The gap in r²SCAN is typically 20 to 30% too narrow, by our tests."], "caution": "Some of these results are doubtful; see the notes after them.", "structure": {"cell": {"a": 18.021, "b": 6.852, "c": 13.239, "beta": 95.19}, "sites": [["K", "8f", 0.0611, 0.1333, 0.4326], ["K", "8f", 0.2162, 0.3907, 0.347], ["H", "8f", 0.0625, 0.3428, 0.2239], ["H", "8f", 0.1684, 0.0912, 0.8451], ["B", "8f", 0.036, 0.34, 0.83], ["B", "8f", 0.0828, 0.1569, 0.6879], ["B", "8f", 0.109, 0.3909, 0.9977], ["B", "8f", 0.1303, 0.1645, 0.1453], ["B", "8f", 0.2259, 0.4038, 0.0993], ["O", "4e", 0, 0.5392, 0.25], ["O", "8f", 0.019, 0.2063, 0.6299], ["O", "8f", 0.0731, 0.4598, 0.9104], ["O", "8f", 0.0887, 0.2327, 0.0495], ["O", "8f", 0.0939, 0.2267, 0.233], ["O", "8f", 0.0957, 0.2191, 0.7866], ["O", "8f", 0.136, 0.0474, 0.6455], ["O", "8f", 0.1739, 0.4949, 0.0317], ["O", "8f", 0.2049, 0.0123, 0.8883], ["O", "8f", 0.2089, 0.2414, 0.1503]], "relaxed_in": "r²SCAN", "starting_structure": "a measured one from the Crystallography Open Database"}, "values": {"host_band_gap_eV": 7.01, "stable_charges": null, "transition_levels": null}, "ground_state": {"method": "r²SCAN", "program": "our DFT code", "energy_above_hull_meV_per_atom": 0, "magnetic_order": "none"}, "notes_on_the_results": {"notes": ["VASP then ran HSE06 on three of the defect's structures and on the perfect cell, with the atoms held. Those are the states that were stable in r²SCAN or might become so, and the hybrid hasn't tested any other charge. The valence-band top is the perfect cell's highest level, moved by r²SCAN's step from its k-point to the true top, and the gap of 7.0 eV is HSE06's by our DFT code.", "The study in r²SCAN has these doubts. At a charge of 0 the electron is loosely trapped. In our tests such ones came out up to 1.1 eV deeper than in HSE06, so that charge's energy and levels aren't settled. A charge more negative than 0 would be unusual for this defect, and isn't counted. Whether a charge more negative than 0 is stable isn't known, since that turns on an energy that this method can't give. The hybrid ran only on its structures, so a level beside a charge of −1 isn't settled here either.", "As the Fermi level rises through the gap, the defect's charge seems to go from +1 to −1. (+1/−1) isn't settled, and came out 5.51 eV above the valence-band top and 1.50 eV below the conduction-band bottom. It takes more than one electron at once (negative U), and there the charge 0 lies 0.85 eV higher.", "Counting from the valence-band top, the study from r²SCAN's energies, in the same gap, has (+1/0) at 5.27 eV; (0/−1) unsettled at 5.66 eV. That study's energy at a charge of 0 isn't plain r²SCAN's, whose self-interaction tends to spread a carrier. The trapped electron's energy is taken from its orbital, as calculated in the same structure without that carrier. Not all of that study's levels are settled.", "At a charge of +1, it has 5 O at 2.51 to 2.67 Å, 1 B at 2.94 Å and 1 K at 3.05 Å, and one K atom has moved 1.4 Å away from it. At a charge of −1, it has 7 O at 2.60 to 2.83 Å, 3 H at 2.81 to 3.09 Å, 3 B at 2.81 to 3.05 Å and 2 K at 3.01 to 3.08 Å, and 2 B atoms have moved 0.8 to 0.9 Å off their sites.", "With self-interaction taken out, the study in r²SCAN traps an electron 1.74 eV from the conduction-band bottom, at a charge of 0. Methods can differ by half an eV or more on such a carrier, even on one structure.", "At a charge of −1 the defect has more electrons than its kind usually holds. The extra electrons may be trapped on the host's atoms beside it, and no run shows whether they would be lower if trapped far away.", "HSE06 often makes so wide a gap too narrow, by a few tenths of an eV or, in the widest, by over 2 eV, so levels may lie further from one edge or both than is given, and one just inside the true gap may be missed."], "on_the_method": {"known_error": "This sort of defect wasn't checked systematically, but donors' levels deeper than 0.1 eV were 0.3 eV from measured ones on average, and anion vacancies' 0.5 eV."}}, "run_times": {"this_property": ["Our DFT code, r²SCAN single point (74 atoms, 15 k-points): 25 s on 16 vCPUs (Intel Xeon).", "Our DFT code, HSE06 single point with band energies (74 atoms, 9 k-points, bands at 1 k-point): 3.9 min on 32 vCPUs (Intel Xeon).", "Our DFT code, r²SCAN single point with band energies (74 atoms, 30 k-points, bands at 4 k-points): 21 s on 16 vCPUs (Intel Xeon).", "Our DFT code, r²SCAN DFPT Γ-point phonons, permittivity and Born charges with their ground state (74 atoms, 15 k-points, further k-points of its own for the field's response): 6.8 min on 16 vCPUs (Intel Xeon).", "pydefect, finite-size charge corrections, 19 runs: 1 to 4 s each on 4 vCPUs, summing to 47 s.", "Its runs, timed or not, include those on the perfect crystal, and the semilocal search for the defect's structures."]}}